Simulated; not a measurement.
{"formula": "BaTiN2", "space_group": "P4/nmm", "property": "phonon spectrum", "method": {"name": "harmonic phonons by finite displacements in r²SCAN", "program": "The DFT code for the forces and phonopy 4.13 for the interpolation, with our own scripts for the force constants and sums", "known_error": "In our tests of r²SCAN on insulators without moments, the highest optical frequency at Γ, without any longitudinal shift, was typically 1.3% from the measured one (91 crystals) and the entropy at 298 K 1.2% (62), with nine in ten within about 6 and 4%, but one soft polar mode was 30% too low."}, "notes": ["The force constants are from frozen waves at 7 distinct wavevectors, on a superlattice that is at least 11 Å across.", "The LO–TO splitting is from Born charges and ε∞ found by perturbation theory with r²SCAN.", "The optical frequencies at Γ are without the shift of the longitudinal modes.", "The sums over the modes are given whether or not the crystal survives to each temperature, and leave out anharmonicity and thermal expansion.", "An instability between the calculated wavevectors could be missed, as could a weak one to a uniform strain.", "The Debye temperature is that of a Debye spectrum with the same mean frequency, and can lie far from the usual one, which rests on the sound waves.", "The dispersion's lines are in the reciprocal axes of the conventional cell, and run from Γ up to the wave that doubles the primitive cell. A point with * is interpolated, which is least sure for the lowest branches, and can make a real mode imaginary. At ζ = 0 the longitudinal modes have their shift for that direction."], "values": {"has_imaginary_modes": false, "highest_frequency_cm-1": 820, "optical_frequencies_at_gamma_cm-1": [81, 81, 117, 117, 123, 123, 232, 232, 297, 297, 297, 318, 348, 348, 363, 363, 524, 587, 587, 702, 798], "highest_longitudinal_frequency_at_gamma_cm-1": 820, "frequencies_at_zone_boundary_cm-1": {"Z": [45, 45, 59, 59, 84, 102, 126, 126, 162, 230, 230, 301, 301, 308, 319, 347, 347, 362, 362, 519, 588, 588, 805, 815], "M": [73, 73, 86, 86, 128, 128, 183, 183, 207, 207, 274, 274, 292, 292, 384, 384, 423, 423, 454, 454, 653, 653, 750, 750], "R": [77, 77, 80, 80, 127, 127, 183, 183, 229, 229, 313, 313, 358, 358, 365, 365, 454, 454, 498, 498, 596, 596, 744, 744], "X": [80, 80, 80, 80, 128, 128, 191, 191, 229, 229, 307, 307, 358, 358, 360, 360, 461, 461, 498, 498, 608, 608, 733, 733], "A": [91, 91, 101, 101, 115, 115, 189, 189, 207, 207, 266, 266, 280, 280, 386, 386, 423, 423, 454, 454, 647, 647, 757, 757]}, "dispersion_cm-1": {"(ζ, 0, 0)": {"ζ = 0": [0, 0, 0, 81, 81, 117, 117, 123, 146, 232, 232, 297, 297, 297, 318, 348, 348, 363, 524, 587, 587, 634, 702, 798], "ζ = 1/8*": [31, 43, 60, 81, 82, 107, 126, 135, 167, 236, 247, 287, 306, 313, 329, 350, 358, 373, 511, 582, 595, 634, 703, 791], "ζ = 1/4*": [57, 66, 82, 93, 94, 103, 143, 169, 204, 242, 279, 282, 316, 326, 355, 375, 379, 403, 489, 567, 604, 630, 706, 774], "ζ = 3/8*": [71, 76, 82, 88, 118, 121, 163, 204, 215, 242, 289, 304, 336, 346, 360, 378, 429, 449, 475, 539, 605, 618, 716, 753], "ζ = 1/2": [80, 80, 80, 80, 128, 128, 191, 191, 229, 229, 307, 307, 358, 358, 360, 360, 461, 461, 498, 498, 608, 608, 733, 733]}, "(ζ, ζ, 0)": {"ζ = 0": [0, 0, 0, 81, 81, 117, 117, 123, 146, 232, 232, 297, 297, 297, 318, 348, 348, 363, 524, 587, 587, 634, 702, 798], "ζ = 1/8*": [31, 42, 80, 85, 90, 106, 130, 137, 190, 244, 250, 286, 290, 305, 350, 356, 363, 393, 502, 568, 608, 638, 704, 786], "ζ = 1/4*": [56, 66, 91, 100, 108, 120, 148, 165, 247, 248, 263, 264, 303, 327, 353, 399, 405, 424, 467, 517, 632, 644, 718, 764], "ζ = 3/8*": [69, 80, 89, 95, 123, 126, 177, 182, 217, 219, 273, 287, 299, 312, 360, 419, 431, 433, 437, 459, 646, 650, 740, 752], "ζ = 1/2": [73, 73, 86, 86, 128, 128, 183, 183, 207, 207, 274, 274, 292, 292, 384, 384, 423, 423, 454, 454, 653, 653, 750, 750]}, "(0, 0, ζ)": {"ζ = 0": [0, 0, 0, 81, 81, 117, 123, 123, 186, 232, 232, 297, 297, 297, 318, 348, 348, 363, 363, 525, 587, 587, 798, 820], "ζ = 1/8*": [13, 13, 25, 79, 79, 116, 123, 123, 183, 232, 232, 298, 298, 299, 318, 348, 348, 363, 363, 524, 587, 587, 799, 820], "ζ = 1/4*": [26, 26, 50, 73, 73, 114, 124, 124, 174, 231, 231, 299, 299, 303, 318, 348, 348, 362, 362, 522, 587, 587, 801, 818], "ζ = 3/8*": [38, 38, 64, 64, 71, 108, 125, 125, 166, 230, 230, 301, 301, 307, 319, 347, 347, 362, 362, 520, 588, 588, 804, 817], "ζ = 1/2": [45, 45, 59, 59, 84, 102, 126, 126, 162, 230, 230, 301, 301, 308, 319, 347, 347, 362, 362, 519, 588, 588, 805, 815]}}, "density_of_states": {"bin_width_cm-1": 50, "percent_of_modes": [1, 16, 10, 7, 8, 8, 8, 10, 7, 5, 2, 2, 6, 0, 4, 4, 0]}, "mean_frequency_cm-1": 326, "mean_frequency_by_element_cm-1": {"Ba": 99, "Ti": 326, "N": 440}, "debye_temperature_of_the_mean_frequency_K": 626, "widest_gap_cm-1": 49, "branch_groups": [{"branches": 22, "range_cm-1": [0, 653], "kinetic_energy_percent": {"N": 47, "Ba": 27, "Ti": 26}}, {"branches": 2, "range_cm-1": [702, 820], "kinetic_energy_percent": {"N": 84, "Ti": 16}}], "zero_point_energy_meV_per_atom": 60.6, "vibrational_free_energy_meV_per_atom": {"50 K": 60, "100 K": 58, "200 K": 46, "298 K": 27, "600 K": -70, "1000 K": -255}, "vibrational_entropy_J_per_K_mol_atoms": {"50 K": 2.2, "100 K": 6.8, "200 K": 15.6, "298 K": 22.7, "600 K": 38.0, "1000 K": 50.2}, "isochoric_heat_capacity_J_per_K_mol_atoms": {"50 K": 4.3, "100 K": 9.3, "200 K": 16.2, "298 K": 19.7, "600 K": 23.3, "1000 K": 24.3}, "isochoric_specific_heat_at_298_K_J_per_g_K": 0.37, "mean_on_site_force_constant_N_per_m": {"Ba": 92, "Ti": 370, "N": 187}, "rms_displacement_along_one_axis_at_298_K_Å": {"Ba": 0.087, "Ti": 0.063, "N": 0.085}, "rms_displacement_along_one_axis_at_0_K_Å": {"Ba": 0.037, "Ti": 0.038, "N": 0.059}, "rms_displacement_by_axis_at_298_K_Å": {"Ba": {"c": 0.092, "perpendicular to c": 0.084}, "Ti": {"c": 0.064, "perpendicular to c": 0.063}, "N": {"c": 0.091, "perpendicular to c": 0.082}}}, "structure": {"origin_choice": 2, "cell": {"a": 3.985, "c": 8.04}, "sites": [["Ba", "2c", 0.25, 0.25, 0.3309], ["Ti", "2c", 0.25, 0.25, 0.9207], ["N", "2a", 0.75, 0.25, 0], ["N", "2c", 0.25, 0.25, 0.6953]], "relaxed_in": "r²SCAN", "starting_structure": "a calculated one, made by putting other elements into a structure from the Materials Project or the Crystallography Open Database and relaxing it with the learned potential PET-OMat"}, "ground_state": {"method": "r²SCAN", "program": "dft", "energy_above_hull_meV_per_atom": 0, "magnetic_order": "none"}, "notes_on_the_results": {"notes": ["The zone's boundary is listed only where a wave doubles the cell. The softest mode there has 55% of its kinetic energy on Ba, 29% on Ti and 17% on N, and moves the atoms mostly perpendicular to c.", "The remaining notes are on the crystal's structure and ground state.", "At its size, the gap in r²SCAN is typically 20 to 40% too narrow, by our tests, and can be under half the real one."]}, "run_times": {"this_property": ["r²SCAN single point, 9 runs (8 atoms, 256 k-points): 13 to 33 s each on 4 vCPUs (AMD EPYC), summing to 4.1 min.", "r²SCAN single point, 24 runs: from 15 s (16 atoms, 128 k-points) to 64 s (32 atoms, 64 k-points) on 16 vCPUs (AMD EPYC), summing to 11 min.", "r²SCAN DFPT permittivity and Born charges with their ground state (8 atoms, 192 k-points, further k-points of its own for the field's response): 24 s on 16 vCPUs (AMD EPYC).", "phonopy, phonon spectrum and thermal properties from given force constants (8 atoms): 3 s on 4 vCPUs (Intel Xeon).", "phonopy, phonon density of states from given force constants (8 atoms): 2 s on 4 vCPUs (Intel Xeon).", "phonopy, phonon dispersion from given force constants (8 atoms): 2 s on 4 vCPUs (Intel Xeon).", "Together these used 3.4 vCPU-hours."]}}